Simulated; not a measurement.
{"formula": "KReCl6", "space_group": "F-43m", "property": "magnetic ordering temperature, exchange couplings and magnons", "method": {"name": "r²SCAN linear response, with a classical Monte Carlo", "program": "The DFT code and UppASD 6.0.2"}, "notes": ["These values belong to the calculated collinear order, which may well not be the real one, and another order would have others.", "The spins are turned slightly, with all the electrons free to relax, and the energy is mapped on E = −Σ J e·e over pairs of unit vectors, so a positive J favours parallel spins.", "The Curie–Weiss temperature is much rougher than an ordering temperature, and can have the wrong sign where couplings compete.", "A coupling's neighbours are the number of such pairs that an atom of its first site has, on average.", "The values leave out spin–orbit coupling.", "The remaining notes are on the crystal's structure and ground state.", "Without a U, r²SCAN+rVV10 can turn an insulating oxide or halide with moments into a metal.", "The magnetic orders were compared without spin–orbit coupling, which is strong on Re, and can change which is lowest.", "r²SCAN+rVV10 can give a metal moments that are too large, or that the real one lacks, and can choose the wrong order."], "caution": "Some of these results are doubtful; see the notes after them.", "structure": {"cell": {"a": 9.593}, "sites": [["K", "4a", 0, 0, 0], ["Re", "4c", 0.25, 0.25, 0.25], ["Cl", "24g", 0.0087, 0.25, 0.25]], "relaxed_in": "r²SCAN+rVV10", "starting_structure": "a calculated one, made by putting other elements into a structure from the Materials Project or the Crystallography Open Database and relaxing it with the learned potential PET-OMat"}, "values": {"curie_temperature_K": 214, "mean_field_temperature_K": 277, "curie_weiss_temperature_K": 277, "model_keeps_the_order": true, "magnon_bandwidth_meV": 100, "spin_wave_stiffness_meV_Å2": 474, "exchange_stiffness_pJ_per_m": 1.7, "mean_spins_with_what_they_induce_μB": {"Re": 2.0}, "chief_couplings": [{"pair": "Re–Re", "distance_Å": 6.78, "neighbours": 12, "J_meV": 6.48}, {"pair": "Re–Re", "distance_Å": 9.59, "neighbours": 6, "J_meV": -0.51}, {"pair": "Re–Re", "distance_Å": 11.75, "neighbours": 24, "J_meV": -0.1}]}, "ground_state": {"method": "r²SCAN+rVV10", "program": "dft", "energy_above_hull_meV_per_atom": 27, "magnetic_order": "ferromagnetic"}, "notes_on_the_results": {"notes": ["An oxide or a halide without a gap is often a false metal, whose couplings can be far from the real crystal's.", "In this calculation it is a metal.", "All of one atom's couplings add up to: Re +71.7 meV. The model fades them out between 12 and 24 Å, and each sum is of the faded ones, though the chief couplings are given whole.", "In the model this order is stable against every small turn, so no spiral, canting or other order lies lower.", "The magnons are from linear spin-wave theory without anisotropy. The higher magnons would be broadened by the electrons' spin flips.", "The response is on a k-mesh of 432 points, with a smearing of 0.1 eV.", "A metal's distant couplings converge slowly. In our test on 142 metals of up to 16 atoms, by the force theorem, a k-mesh 1.5 times as fine, with the couplings faded out by 36 Å, changed the mean-field temperature by a median 1%. It changed those stiffnesses and magnon speeds that we would give as values by a median 3%, and one in ten by over 14%, and it reversed the order's stability against small turns in 9 of the metals.", "The remaining notes are on the crystal's structure and ground state.", "Another structure of this formula, one from OQMD in space group C2/c, lies 27 meV per atom below the crystal.", "The Re ions lie on a symmetry axis and, by a rough count from the net moment, may have their d level partly filled. Uniform strains that split it led to no clearly lower state, but no run started from a Jahn–Teller distortion that alternates from ion to ion. So r²SCAN+rVV10 could have missed a gap that needs such a distortion, or an order of the orbitals or charges."]}, "run_times": {"this_property": ["r²SCAN single point (8 atoms, 4×4×4 k-mesh, spin-polarised, light settings): 13 s on 4 vCPUs (Intel Xeon).", "r²SCAN single point with exchange couplings (8 atoms, 432 k-points, spin-polarised): 3.7 min on 4 vCPUs (Intel Xeon).", "UppASD, classical Heisenberg Monte Carlo temperature scan with the model's ground state and spin waves (1 spin and 124 couplings per cell, supercells of some thousands of spins): 3.7 min on 2 vCPUs (Intel Xeon).", "Together these used 23 vCPU-minutes."]}}